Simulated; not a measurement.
{"formula": "RbBr", "space_group": "Fm-3m", "property": "the optical frequencies, with the atoms that move in each", "method": {"name": "lattice dynamics at Γ, starting from the crystal as relaxed in revPBE+D3", "program": "our DFT code", "run_in": "revPBE+D3", "as_run": ["Our DFT code calculated the vibrations at Γ by perturbation theory in revPBE+D3, for the relaxed crystal."], "in_general": "The harmonic frequencies at the zone centre of the primitive cell are calculated in the ground state's own method and magnetic order, for a metal or an insulator. They leave out the longitudinal shift, anharmonicity and the rest of the zone, so they can't show that a crystal is stable. Against 15 or more crystals' measurements, r²SCAN's and HSE06's highest frequency was typically 2 or 3% off, more if soft. Our DFT code gives the force constants, or VASP the forces on displaced atoms, from which our own scripts take them. The scripts impose the crystal's symmetry and the acoustic sum rule, and find the modes."}, "notes": ["Our DFT code calculated the vibrations at Γ by perturbation theory in revPBE+D3, for the relaxed crystal."], "values": {"lowest_optical_vibration_at_Γ_in_cm⁻¹": 84, "highest_vibration_at_Γ_without_the_longitudinal_shift_in_cm⁻¹": 84}, "structure": {"cell": {"a": 6.957}, "sites": [["Rb", "4a", 0, 0, 0], ["Br", "4b", 0.5, 0.5, 0.5]], "relaxed_in": "revPBE+D3", "starting_structure": "a measured one from the Crystallography Open Database"}, "notes_on_the_results": {"notes": ["Optical vibrations at Γ in cm⁻¹: 84 (×3). Its kinetic energy is 52% Br and 48% Rb. In a polar crystal these are the transverse frequencies.", "Each element's frequency in cm⁻¹, if one of its atoms moved in every primitive cell, all in step, with the other atoms held, as a root mean square over sites and directions: Rb 58 and Br 60. The root mean square of all the frequencies at Γ, with the three acoustic ones as zero, is 59 cm⁻¹."]}, "run_times": {"this_calculation": ["Our DFT code, revPBE+D3 DFPT Γ-point phonons with their ground state (2 atoms, 5×5×5 k-mesh): 2 s on 4 vCPUs (Intel Xeon)."]}}